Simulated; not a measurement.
{"formula": "HfW2O8", "space_group": "P2_13", "property": "point defect", "of": {"defect": "interstitial H"}, "method": {"name": "HSE06 supercell at one k-point, with the atoms held where r²SCAN left them after a search in PBEsol, and corrected for its size", "program": "VASP 6.6.1, with our DFT code for the band gap and the permittivities, and pydefect 0.10.1 for the correction"}, "notes": ["Charges from +1 to −1 were calculated, in a supercell of 88 atoms whose images lie 13.0 Å apart. There, at one mean-value k-point, away from Γ, VASP relaxed eleven defect structures with PBEsol, and then, with r²SCAN, the best at each charge that the defect held. A relaxation stops, often at its first step in the second functional, once it is predicted to gain under 4 meV more in the first or 8 meV in the second, and that gain is counted. One that runs out of steps may have up to 50 meV left. The size correction (after Kumagai and Oba) uses a static permittivity of 10.3.", "Only its likeliest places were calculated, so a lower one may have been missed. Only the nearest neighbours are listed, so longer bonds may be left out.", "In such a compound of W, HSE06's gap may be too wide as well as too narrow, and the levels' depths err with it.", "The remaining notes are on the crystal's structure and ground state.", "In a wide-gap oxide of Ti, V, Nb, Ta, Mo or W, the gap in r²SCAN is typically 0 to 15% below the measured edge of absorption, by our tests."], "structure": {"cell": {"a": 9.171}, "sites": [["Hf", "4a", 0.2515, 0.2515, 0.2515], ["W", "4a", 0.5913, 0.5913, 0.5913], ["W", "4a", 0.8509, 0.8509, 0.8509], ["O", "4a", 0.4834, 0.4834, 0.4834], ["O", "4a", 0.7418, 0.7418, 0.7418], ["O", "12b", 0.038, 0.8069, 0.8178], ["O", "12b", 0.0446, 0.3028, 0.188]], "relaxed_in": "r²SCAN", "starting_structure": "a calculated one from the Materials Project"}, "values": {"host_band_gap_eV": 5.44, "stable_charges": [1, 0, -1], "transition_levels": [{"charges": "+1/0", "above_valence_band_eV": 4.02, "below_conduction_band_eV": 1.42}, {"charges": "0/-1", "above_valence_band_eV": 4.67, "below_conduction_band_eV": 0.77}]}, "ground_state": {"method": "r²SCAN", "program": "our DFT code", "energy_above_hull_meV_per_atom": 40, "magnetic_order": "none"}, "notes_on_the_results": {"notes": ["VASP then ran HSE06 on three of the defect's structures and on the perfect cell, with the atoms held. Those are the states that were stable in r²SCAN or might become so, and the hybrid hasn't tested any other charge. The valence-band top is the perfect cell's highest level, moved by r²SCAN's step from its k-point to the true top, and the gap of 5.4 eV is HSE06's by our DFT code. These values leave out spin–orbit coupling, which narrows the ground state's gap by 0.07 eV.", "As the Fermi level rises through the gap, the defect's charge goes from +1 to 0, then −1. (+1/0) lies 4.02 eV above the valence-band top and 1.42 eV below the conduction-band bottom. (0/−1) lies 4.67 eV above the valence-band top and 0.77 eV below the conduction-band bottom.", "Counting from the valence-band top, the study from r²SCAN's energies, in the same gap, has (+1/0) at 4.10 eV; (0/−1) at 4.29 eV.", "At a charge of +1, it has 1 O at 0.98 Å. At a charge of 0, with one unpaired electron and 75% of the atoms' spin on one W, it has 1 O at 0.97 Å. At a charge of −1, it has 1 W at 1.71 Å, and one O atom has moved 0.9 Å off its site."], "on_the_method": {"known_error": "This sort of defect wasn't checked systematically, but donors' levels deeper than 0.1 eV were 0.3 eV from measured ones on average, and anion vacancies' 0.5 eV."}}, "run_times": {"this_property": ["Our DFT code, HSE06 single point with band energies (44 atoms, 2×2×2 k-mesh, bands at 1 k-point): 3.5 min on 16 vCPUs (AMD EPYC).", "Our DFT code, r²SCAN single point with band energies (44 atoms, 32 k-points, bands at 4 k-points): 16 s on 16 vCPUs (AMD EPYC).", "Our DFT code, r²SCAN DFPT Γ-point phonons, permittivity and Born charges with their ground state (44 atoms, 3×3×3 k-mesh, further k-points of its own for the field's response): 4.9 min on 16 vCPUs (AMD EPYC).", "pydefect, finite-size charge corrections, 13 runs: 2 to 4 s each on 4 vCPUs, summing to 34 s.", "Its runs, timed or not, include those on the perfect crystal, and the semilocal search for the defect's structures."]}}